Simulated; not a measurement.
{"formula": "SrIn2As2", "space_group": "P2_1/m", "property": "electric field gradients and quadrupole couplings", "method": {"name": "r²SCAN+rVV10", "program": "dft", "known_error": "In our tests on 74 crystals, 83 quadrupole couplings of various elements lay typically 10% from the measured ones, and within 25% four times in five, though small ones can be far off."}, "notes": ["The gradients are for atoms at rest. Vzz is the tensor's principal value of largest size. A coupling is the size of eQVzz/h, for the isotope's tabulated quadrupole moment Q (Stone, IAEA, INDC(NDS)-0833, 2021). A site's number counts its element's sites in the structure's order.", "Spin–orbit coupling is left out, which can move the gradients at and beside In. In our tests it moved some heavy elements' by next to nothing, and Bi's in Bi₂Se₃ by over half."], "caution": "The crystal's structure or ground state is in some doubt; see the notes after the results.", "values": {"sites": {"Sr1": {"Vzz_1e21_V_per_m2": 3.61, "asymmetry": 0.58, "isotope": "87Sr", "quadrupole_coupling_size_MHz": 26.6, "highest_NQR_line_MHz": 4.31}, "Sr2": {"Vzz_1e21_V_per_m2": 2.57, "asymmetry": 0.03, "isotope": "87Sr", "quadrupole_coupling_size_MHz": 18.9, "highest_NQR_line_MHz": 3.15}, "In1": {"Vzz_1e21_V_per_m2": -10.6, "asymmetry": 0.1, "isotope": "115In", "quadrupole_coupling_size_MHz": 198, "highest_NQR_line_MHz": 33.0}, "In2": {"Vzz_1e21_V_per_m2": -6.5, "asymmetry": 0.75, "isotope": "115In", "quadrupole_coupling_size_MHz": 121, "highest_NQR_line_MHz": 19.2}, "In3": {"Vzz_1e21_V_per_m2": -11.2, "asymmetry": 0.33, "isotope": "115In", "quadrupole_coupling_size_MHz": 209, "highest_NQR_line_MHz": 34.5}, "In4": {"Vzz_1e21_V_per_m2": -10.6, "asymmetry": 0.16, "isotope": "115In", "quadrupole_coupling_size_MHz": 197, "highest_NQR_line_MHz": 32.8}, "As1": {"Vzz_1e21_V_per_m2": -5.81, "asymmetry": 0.48, "Vzz_axis": "at 62° to its shortest bond (to In)", "isotope": "75As", "quadrupole_coupling_size_MHz": 43.7, "highest_NQR_line_MHz": 22.6}, "As2": {"Vzz_1e21_V_per_m2": -5.25, "asymmetry": 0.38, "Vzz_axis": "at 88° to its shortest bond (to In)", "isotope": "75As", "quadrupole_coupling_size_MHz": 39.4, "highest_NQR_line_MHz": 20.2}, "As3": {"Vzz_1e21_V_per_m2": 3.17, "asymmetry": 0.77, "Vzz_axis": "along b", "isotope": "75As", "quadrupole_coupling_size_MHz": 23.8, "highest_NQR_line_MHz": 13.0}, "As4": {"Vzz_1e21_V_per_m2": -4.34, "asymmetry": 0.76, "Vzz_axis": "at 73° to its shortest bond (to In)", "isotope": "75As", "quadrupole_coupling_size_MHz": 32.6, "highest_NQR_line_MHz": 17.8}}}, "structure": {"cell": {"a": 9.976, "b": 4.245, "c": 13.1, "beta": 93.92}, "sites": [["Sr", "2e", 0.0608, 0.25, 0.3453], ["Sr", "2e", 0.6455, 0.25, 0.9043], ["In", "2e", 0.0393, 0.25, 0.9049], ["In", "2e", 0.2599, 0.25, 0.787], ["In", "2e", 0.4605, 0.25, 0.3349], ["In", "2e", 0.6915, 0.25, 0.4648], ["As", "2e", 0.1296, 0.25, 0.1071], ["As", "2e", 0.1592, 0.25, 0.5899], ["As", "2e", 0.5844, 0.25, 0.1526], ["As", "2e", 0.7064, 0.25, 0.669]], "relaxed_in": "r²SCAN+rVV10", "starting_structure": "a guess, made by putting other elements into a known structure and scaling its cell"}, "ground_state": {"method": "r²SCAN+rVV10", "program": "dft", "energy_above_hull_meV_per_atom": 41, "magnetic_order": "none"}, "notes_on_the_results": {"notes": ["By Löwdin's projections, As1's p orbital along the axis of Vzz holds 1.37 electrons, and the two across it 1.25 each on average; As2's p orbital along the axis of Vzz holds 1.35 electrons, and the two across it 1.26 each on average; As4's p orbital along the axis of Vzz holds 1.34 electrons, and the two across it 1.24 each on average. These counts move charge from anions to cations, so they compare only between sites with like neighbours, and to about 0.03 electron. In our tests an imbalance of under 0.2 electron followed the gradient poorly.", "The remaining notes are on the crystal's structure and ground state.", "The crystal lies 41 meV per atom above another structure of this formula, one from the Materials Project in space group P6_3/mmc.", "In r²SCAN+rVV10, a gap as narrow as this crystal's is often half the real one, or less."]}, "run_times": {"this_property": ["r²SCAN+rVV10 single point with electric field gradients (20 atoms, 72 k-points): 34 s on 16 vCPUs (Intel Xeon).", "r²SCAN+rVV10 single point (20 atoms, 72 k-points): 15 s on 16 vCPUs (AMD EPYC).", "Together these used 13 vCPU-minutes."]}}